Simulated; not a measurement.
{"formula": "TiAuAl", "space_group": "F-43m", "property": "lattice thermal conductivity", "of": {"temperature_K": 600}, "method": {"name": "the phonons' Boltzmann equation with three-phonon, four-phonon and isotope scattering, and wave-like tunnelling between branches, on forces from r²SCAN", "program": "The DFT code, phono3py 4.13 and FourPhonon 1.3, with our own scripts for the force constants", "known_error": "In our test of r²SCAN near 300 K on 44 crystals that are bonded in three dimensions, it lay typically 13% above single crystals' measured values and 50% above polycrystals', and one in ten was off by a factor of 2."}, "notes": ["The conductivity is a mean over directions, for the perfect lattice as it is at 0 K, whether or not that survives to this temperature.", "The force constants were fitted to the forces in 78 randomly displaced supercells, with Born charges found by perturbation theory with r²SCAN.", "The strongest bonds set the cubic forces' share, which says little of a loosely held atom.", "The carriers' medians are weighted by the heat that each mode carries, and that of the free path needn't be the product of the other two. These medians follow whichever modes still carry the heat, so more scattering can raise them.", "Branches are counted from the lowest at each wavevector.", "The phonons' mesh has 4,913 wavevectors, and a listed mode's share of the heat is that of all its equivalent wavevectors together. The modes nearest Γ also stand for the longer waves that the mesh misses, so their shares, and those of the lowest frequencies, depend on the mesh.", "Tunnelling between branches is in the conductivity, and is left out of the shares of the heat and of the medians.", "The grains' walls are taken to scatter every phonon.", "The crystal is taken as perfectly ordered, and any mixing of its elements on one kind of site, as in a solid solution, would usually lower the conductivity, and greatly if their masses differ widely.", "Wavevectors q are in the reciprocal axes of the conventional cell.", "The values leave out spin–orbit coupling.", "The remaining notes are on the crystal's structure and ground state.", "In an intermetallic compound, boride, carbide or silicide of a transition metal, the gap in r²SCAN can be too wide as well as too narrow."], "caution": "The crystal's structure or ground state is in some doubt; see the notes after the results.", "values": {"conductivity_W_per_m_K": 11, "isotopically_pure_conductivity_W_per_m_K": 12, "conductivity_in_100_nm_grains_W_per_m_K": 6.6, "frequency_below_which_heat_is_carried_in_100_nm_grains_cm-1": {"50%": 76, "90%": 245}, "percent_of_heat_by_the_lowest_three_branches_in_100_nm_grains": 81, "lattice_thermal_diffusivity_mm2_per_s": 5.3, "isochoric_heat_capacity_MJ_per_m3_K": 2.17, "heat_carriers": {"median_free_path_nm": 65, "median_speed_km_per_s": 2.5, "median_lifetime_ps": 25, "percent_of_heat_capacity_that_carries_half_the_heat": 1.6}, "frequency_below_which_heat_is_carried_cm-1": {"50%": 61, "90%": 214}, "percent_of_heat_by_frequency_cm-1": {"0 to 50": 35, "50 to 100": 47, "100 to 150": 6, "150 to 200": 1, "200 to 250": 6, "250 to 300": 3, "over 300": 2}, "percent_of_heat_by_branch": {"1": 31, "2": 28, "3": 30, "4": 2, "5": 1, "6": 4, "7 to 9": 4}, "modes_that_carry_the_most_heat": [{"branch": 3, "at": "q = (1/17, 1/17, 1/17)", "equivalent_wavevectors": 8, "frequency_cm-1": 30, "speed_km_per_s": 5.2, "lifetime_ps": 80, "percent_of_heat": 4.2}, {"branch": 3, "at": "q = (3/17, 1/17, 1/17)", "equivalent_wavevectors": 24, "frequency_cm-1": 53, "speed_km_per_s": 4.6, "lifetime_ps": 47, "percent_of_heat": 4.2}, {"branch": 2, "at": "q = (1/17, 1/17, 1/17)", "equivalent_wavevectors": 8, "frequency_cm-1": 14, "speed_km_per_s": 2.6, "lifetime_ps": 270, "percent_of_heat": 3.4}, {"branch": 1, "at": "q = (1/17, 1/17, 1/17)", "equivalent_wavevectors": 8, "frequency_cm-1": 14, "speed_km_per_s": 2.6, "lifetime_ps": 270, "percent_of_heat": 3.4}, {"branch": 3, "at": "q = (2/17, 2/17, 0)", "equivalent_wavevectors": 12, "frequency_cm-1": 47, "speed_km_per_s": 4.8, "lifetime_ps": 46, "percent_of_heat": 2.4}, {"branch": 3, "at": "q = (4/17, 2/17, 0)", "equivalent_wavevectors": 24, "frequency_cm-1": 69, "speed_km_per_s": 4.1, "lifetime_ps": 30, "percent_of_heat": 1.9}, {"branch": 3, "at": "q = (3/17, 3/17, 1/17)", "equivalent_wavevectors": 24, "frequency_cm-1": 70, "speed_km_per_s": 4.2, "lifetime_ps": 28, "percent_of_heat": 1.9}, {"branch": 3, "at": "q = (2/17, 0, 0)", "equivalent_wavevectors": 6, "frequency_cm-1": 31, "speed_km_per_s": 4.7, "lifetime_ps": 64, "percent_of_heat": 1.9}], "heat_capacity_weighted_anharmonic_linewidth_percent_of_frequency": 1.2, "cubic_forces_at_classical_thermal_displacements_percent_of_harmonic": 21, "four_phonon_percent_of_heat_carrying_phonons_scattering": 7, "tunnelling_percent_of_conductivity": 1}, "structure": {"cell": {"a": 6.068}, "sites": [["Ti", "4a", 0, 0, 0], ["Au", "4c", 0.25, 0.25, 0.25], ["Al", "4b", 0.5, 0.5, 0.5]], "relaxed_in": "r²SCAN", "starting_structure": "a calculated one from the Alexandria database"}, "ground_state": {"method": "r²SCAN", "program": "dft", "energy_above_hull_meV_per_atom": 42, "magnetic_order": "none"}, "notes_on_the_results": {"notes": ["The conductivity would be 8% higher without four-phonon scattering, and 2% lower in the relaxation-time approximation.", "Our own correction for the longest sound waves, which phono3py's mesh samples poorly, gives 8% of the conductivity.", "By the fitted force constants, the lowest optical mode at Γ is 227 cm⁻¹, with 65% of its kinetic energy on Ti and 26% on Au; and the lowest mode of the waves that double the cell, at L, is 84 cm⁻¹, moving the atoms mostly across the wavevector, with 88% of its kinetic energy on Au. A mode can be low because its atoms are heavy, so these shares needn't show which atom is held most loosely.", "A separate calculation of its harmonic spectrum, by frozen waves, found no imaginary mode at its own wavevectors.", "The remaining notes are on the crystal's structure and ground state.", "The crystal lies 42 meV per atom above another structure of this formula, one from the Materials Project in space group P6_3/mmc."]}, "run_times": {"this_property": ["Drawing of randomly displaced supercells: 1 s on 4 vCPUs (Intel Xeon).", "r²SCAN single point, 76 runs: from 15 s (18 atoms, 18 k-points) to 47 s (30 atoms, 16 k-points) on 4 vCPUs (Intel Xeon), summing to 37 min.", "r²SCAN single point, 6 runs (30 atoms): from 14 s (18 k-points) to 37 s (36 k-points) on 16 vCPUs (Intel Xeon), summing to 2.6 min.", "r²SCAN DFPT permittivity and Born charges with their ground state (3 atoms, 7×7×7 k-mesh, further k-points of its own for the field's response): 24 s on 4 vCPUs (Intel Xeon).", "phono3py and FourPhonon, phonon Boltzmann transport with three-phonon scattering and randomly sampled four-phonon processes, after a fit of force constants to given forces (3 atoms, 4,913 three-phonon q-points): 86 s on 16 vCPUs (Intel Xeon).", "Together these used 3.6 vCPU-hours."]}}